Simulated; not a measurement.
{"formula": "C15H17N5O", "space_group": "P-1", "property": "refractive index and optical absorption", "method": {"name": "r²SCAN+rVV10 by independent particles, moved to HSE06's gap, without excitons, local fields, phonons or spin–orbit coupling", "program": "dft", "known_error": "In our tests on three crystals of molecules or rare-gas atoms the refractive index was 6 to 9% too high, partly because their relaxed cells are denser than the measured ones."}, "notes": ["Local fields, which are strong in a molecule or a molecular ion, would lower the index most along its bonds, and can halve the birefringence, though they hardly changed a carbonate's.", "The onsets rest on HSE06's gap, which is too narrow in such crystals, and leave out excitons, which lower a real edge and so take back much of that error, or reverse it. In our two tests, that gap lay 0.3 and 0.4 eV above the measured edge of absorption.", "Coordinates of k are in the reciprocal axes of the conventional cell.", "The remaining notes are on the crystal's structure and ground state.", "In a crystal of molecules, the gap in r²SCAN+rVV10 was typically 35 to 45% narrower than by G₀W₀ in our tests."], "structure": {"cell": {"a": 5.577, "b": 11.2, "c": 10.91, "alpha": 86.4, "beta": 78.01, "gamma": 85.58}, "sites": [["C", "2i", 0.0299, 0.258, 0.4224], ["C", "2i", 0.0347, 0.6532, 0.2648], ["C", "2i", 0.0635, 0.8663, 0.1843], ["C", "2i", 0.1205, 0.8922, 0.8279], ["C", "2i", 0.1237, 0.0743, 0.1165], ["C", "2i", 0.1633, 0.744, 0.1919], ["C", "2i", 0.1812, 0.0995, 0.7598], ["C", "2i", 0.2118, 0.7686, 0.8354], ["C", "2i", 0.2129, 0.9567, 0.1218], ["C", "2i", 0.2296, 0.5688, 0.8999], ["C", "2i", 0.2704, 0.8825, 0.4796], ["C", "2i", 0.2711, 0.9815, 0.766], ["C", "2i", 0.3778, 0.6631, 0.4807], ["C", "2i", 0.4012, 0.7139, 0.1273], ["C", "2i", 0.4638, 0.5959, 0.8032], ["H", "2i", 0.0577, 0.3537, 0.3987], ["H", "2i", 0.0839, 0.3053, 0.0419], ["H", "2i", 0.1406, 0.4942, 0.8737], ["H", "2i", 0.1464, 0.9462, 0.537], ["H", "2i", 0.2459, 0.1411, 0.0694], ["H", "2i", 0.2626, 0.9031, 0.3812], ["H", "2i", 0.2667, 0.5501, 0.994], ["H", "2i", 0.3, 0.1675, 0.7121], ["H", "2i", 0.2987, 0.5786, 0.5161], ["H", "2i", 0.4028, 0.933, 0.0794], ["H", "2i", 0.3683, 0.4306, 0.1628], ["H", "2i", 0.4326, 0.663, 0.3786], ["H", "2i", 0.4609, 0.9584, 0.7227], ["H", "2i", 0.4576, 0.8892, 0.4925], ["H", "2i", 0.4372, 0.2277, 0.2814], ["H", "2i", 0.4706, 0.5522, 0.7155], ["H", "2i", 0.4579, 0.3268, 0.4823], ["O", "2i", 0.1962, 0.1782, 0.3941], ["N", "2i", 0.0685, 0.423, 0.6731], ["N", "2i", 0.0784, 0.6809, 0.8958], ["N", "2i", 0.1981, 0.7617, 0.5177], ["N", "2i", 0.4002, 0.3066, 0.9299], ["N", "2i", 0.4367, 0.7264, 0.7839]], "relaxed_in": "r²SCAN+rVV10", "starting_structure": "a measured one from the Crystallography Open Database"}, "values": {"refractive_index_at_long_wavelengths": 1.86, "electronic_permittivity": 3.51, "refractive_index_at_589_nm": 1.98, "refractive_index_at_589_nm_by_polarisation": {"at 24° from c": 1.53, "at 40° from a": 1.98, "at 25° from b": 2.43}, "birefringence_at_long_wavelengths": 0.613, "birefringence_at_589_nm": 0.897, "abbe_number": 6.3, "onset_of_direct_absorption_at_1_per_μm_eV": 3.0, "onset_above_band_gap_eV": 0.05, "onset_of_direct_absorption_at_10_per_μm_eV": 3.04, "direct_absorption_at_589_nm_per_μm": 0, "efficiency_of_an_ideal_solar_cell_0.5_μm_thick_by_direct_absorption_percent": 3.5}, "ground_state": {"method": "r²SCAN+rVV10", "program": "dft", "energy_above_hull_meV_per_atom": 198, "magnetic_order": "none"}, "notes_on_the_results": {"notes": ["Every transition is moved up by 0.59 eV, which makes the least direct gap 3.00 eV, as in HSE06. The band gap in HSE06 is 2.95 eV, and without phonons nothing is absorbed between the two.", "The transition across r²SCAN+rVV10's least direct gap, at a point near k = (0.38, 0.46, −0.1), is weak: its Kane energy 2|p|²/m is 0.83 eV, as a mean over polarisations. The first transition at that point whose mean Kane energy is 1 eV or more lies 1.78 eV higher. But absorption is strong just above that gap, so the transition across the least direct gap doesn't describe the edge.", "Some polarisation reaches 1 per μm at 3.00 eV, but from 3.50 to 4.03 eV none does, and only at 4.18 eV do they all. The first polarisation lies at 25° from b and the last at 42° from c, 85° apart. In between, the strongest absorption falls back to 0.00 per μm, at 3.63 eV.", "Up to 10 eV, the mean ε₂, smoothed by 0.1 eV, has 7 peaks, of which the lowest in energy and the most prominent are 8.6 at 3.2 eV, 2.9 at 5.5 eV, 2.9 at 6.3 eV and 2.4 at 7.9 eV.", "The mean indices, the absorption, its onsets and the efficiency are from n and k averaged over the three principal polarisations, whose permittivities are the eigenvalues of the complex tensor. The electronic permittivity is the mean of those eigenvalues in the static limit, and so needn't be the mean index squared.", "Sunlight (AM1.5G) offers 2.1 mA/cm² above the band gap of 2.95 eV, of which a film 500 nm thick on a mirror, with no reflection at its front, absorbs 1.4. With only the radiative loss of a perfect absorber with that gap, a film's efficiency would be 3.5%.", "At photon energies where a polarisation has a negative ε₁ and an ε₂ under 0.05, it reflects light and hardly absorbs it, so its k counts as zero in the absorption, the onsets and the efficiency. That holds for a uniform film, and for these smeared lines, which have no far tails. Lines with tails could absorb much of that light, and so could a film of very fine grains, unless all three ε₁ are negative. Counting that k would raise the efficiency from 3.5 to 4.5%. Part of the solar current comes from photon energies at which a polarisation has a negative ε₁, and a flat face would reflect over 90% of its light. Leaving those k out would lower the efficiency from 3.5 to 2.8%."]}, "run_times": {"this_property": ["HSE06 single point with band energies (76 atoms, 16 k-points, bands at 7 k-points): 63 s on 32 vCPUs (Intel Xeon).", "r²SCAN+rVV10 single point with independent-particle optics (76 atoms, 32 k-points, 278 bands, k·p interpolation between the k-points): 2.0 min on 16 vCPUs (Intel Xeon).", "r²SCAN+rVV10 single point with independent-particle optics (76 atoms, 32 k-points, 1 k-point for the optics, 96 empty bands): 92 s on 16 vCPUs (Intel Xeon).", "Together these used 90 vCPU-minutes."]}}